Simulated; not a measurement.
{"formula": "NaTl2MnCl6", "space_group": "I4/m", "property": "refractive index and optical absorption", "method": {"name": "r²SCAN+U+rVV10 by independent particles, moved to HSE06's gap, without excitons, local fields, phonons or spin–orbit coupling", "program": "dft", "known_error": "We have no test on magnets, and in our tests on 54 other crystals with direct gaps over 1.2 eV, it missed the refractive index measured below the gap by 3% on average."}, "notes": ["The onsets share the error of HSE06's gap. In our tests on 44 magnetic insulators of 3d metals, HSE06 missed the measured gap, mostly an edge of absorption, by 0.7 eV on average, and was usually too wide.", "Coordinates of k are in the reciprocal axes of the conventional cell.", "The remaining notes are on the crystal's structure and ground state.", "In our tests on five chlorides and bromides, the gap in r²SCAN with a U was up to 1.5 eV too narrow.", "r²SCAN+U+rVV10 can choose the wrong magnetic order, or give one to a crystal that really has none."], "caution": "Some of these results are doubtful; see the notes after them.", "values": {"refractive_index_at_long_wavelengths": 2.03, "electronic_permittivity": 4.13, "refractive_index_at_589_nm": 1.99, "refractive_index_at_589_nm_by_polarisation": {"across c": 2.08, "along c": 1.81}, "birefringence_at_long_wavelengths": 0.128, "birefringence_at_589_nm": 0.27, "abbe_number": null, "onset_of_direct_absorption_at_1_per_μm_eV": 1.72, "onset_above_band_gap_eV": 0.1, "onset_of_direct_absorption_at_10_per_μm_eV": 2.84, "direct_absorption_at_589_nm_per_μm": 2.6, "efficiency_of_an_ideal_solar_cell_0.5_μm_thick_by_direct_absorption_percent": 25.0}, "structure": {"cell": {"a": 6.866, "c": 10.667}, "sites": [["Na", "2a", 0, 0, 0], ["Tl", "4d", 0, 0.5, 0.25], ["Mn", "2b", 0, 0, 0.5], ["Cl", "4e", 0, 0, 0.255], ["Cl", "8h", 0.2135, 0.3267, 0]], "relaxed_in": "r²SCAN+U+rVV10 (U = 1.7 eV on Mn)", "starting_structure": "a calculated one from the Alexandria database"}, "ground_state": {"method": "r²SCAN+U+rVV10", "program": "dft", "energy_above_hull_meV_per_atom": 49, "magnetic_order": "ferromagnetic"}, "notes_on_the_results": {"notes": ["Every transition is moved up by 0.86 eV, which makes the least direct gap 1.67 eV, as in HSE06. The band gap in HSE06 is 1.62 eV, and without a phonon or the flip of a spin nothing is absorbed between the two.", "The transition across r²SCAN+U+rVV10's least direct gap, at a point near k = (0.5, 0.5, 0.35), is weak: its Kane energy 2|p|²/m is 0.02 eV, as a mean over polarisations (0.03 across c and 0.00 along c). The first transition at that point whose mean Kane energy is 1 eV or more lies 2.87 eV higher.", "The polarisations' onsets lie close together: their spread, from where one reaches 1 per μm to where all do, is 0.05 eV.", "Up to 9 eV, the mean ε₂, smoothed by 0.1 eV, has 5 peaks, of which the lowest in energy and the most prominent are 1.1 at 1.9 eV, 1.4 at 2.9 eV, 2.7 at 4.8 eV and 5.7 at 7.5 eV.", "Light of 589 nm lies above the direct gap, so the index there is the real part of a complex one, which we haven't tested and which can change fast with the wavelength. The mean index rises by 0.2985 from 656 to 486 nm, for an Abbe number of 3.3, which doesn't count, since the crystal absorbs at or near those wavelengths.", "Sunlight (AM1.5G) offers 24.8 mA/cm² above the band gap of 1.62 eV, of which a film 500 nm thick on a mirror, with no reflection at its front, absorbs 20.7. With only the radiative loss of a perfect absorber with that gap, a film's efficiency would be 25.0%. That is as uncertain as the absorption near the edge.", "The shift exceeds the gap that it corrects, so the strength of the absorption near the edge is uncertain. Where that absorption is strong, the index is uncertain too, even at long wavelengths. In a magnet one shift for all transitions is crude, and those within an ion's own shell, which colour many such crystals, are missing. If p, d or f levels of Tl form a band edge, spin–orbit coupling mixes them, which can brighten a weak or forbidden transition, though not one that parity forbids.", "The remaining notes are on the crystal's structure and ground state.", "The crystal's relaxation began in space group P-1 with 10 atoms in the primitive cell, and ended within 0.03 Å of the higher symmetry of space group I4/m."]}, "run_times": {"this_property": ["HSE06 single point with band energies (10 atoms, 3×3×3 k-mesh, bands at 12 k-points, spin-polarised): 19 s on 16 vCPUs (AMD EPYC).", "r²SCAN+U+rVV10 single point with independent-particle optics (10 atoms, 192 k-points, 100 bands, k·p interpolation between the k-points, spin-polarised): 65 s on 16 vCPUs (Intel Xeon).", "r²SCAN+U+rVV10 single point with independent-particle optics (10 atoms, 192 k-points, 1 k-point for the optics, 21 empty bands, spin-polarised): 47 s on 16 vCPUs (Intel Xeon).", "Together these used 35 vCPU-minutes."]}}